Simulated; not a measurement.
{"formula": "BiGaTeO6", "space_group": "P312", "property": "point defect", "of": {"defect": "Pb on Bi's site"}, "method": {"name": "DD-RSH-CAM supercell at one k-point, with the atoms held where r²SCAN left them after a search in PBEsol, and corrected for its size", "program": "VASP 6.6.1, with our DFT code for the band gap and the permittivities, and pydefect 0.10.1 for the correction", "known_error": "Four deep acceptors' levels were 0.4 to 1.2 eV deeper than measured."}, "notes": ["Charges from +1 to −1 were calculated, in a supercell of 72 atoms whose images lie 10.0 Å apart. There, at one mean-value k-point, away from Γ, VASP relaxed eight defect structures with PBEsol, and then, with r²SCAN, the best at each charge that the defect held. A relaxation stops, often at its first step in the second functional, once it is predicted to gain under 4 meV more in the first or 8 meV in the second, and that gain is counted. One that runs out of steps may have up to 50 meV left. The size correction (after Kumagai and Oba) uses a static permittivity of 22 to 29 by axis.", "Spin–orbit coupling is left out, and could move a level in the 6p shell of Pb by half an eV or more, though hardly one in its 6s shell.", "Only the nearest neighbours are listed, so longer bonds may be left out.", "The remaining notes are on the crystal's structure and ground state.", "With spin–orbit coupling a gap in r²SCAN is usually too narrow, so it needn't be nearer the real one than the gap without."], "caution": "Some of these results are doubtful; see the notes after them.", "values": {"host_band_gap_eV": 4.43, "stable_charges": [1, 0, -1], "transition_levels": [{"charges": "+1/0", "above_valence_band_eV": 1.09, "below_conduction_band_eV": 3.34}, {"charges": "0/-1", "above_valence_band_eV": 1.26, "below_conduction_band_eV": 3.17}]}, "structure": {"cell": {"a": 5.163, "c": 5.01}, "sites": [["Bi", "1a", 0, 0, 0], ["Ga", "1d", "1/3", "2/3", 0.5], ["Te", "1f", "2/3", "1/3", 0.5], ["O", "6l", 0.3741, 0.0073, 0.2854]], "relaxed_in": "r²SCAN", "starting_structure": "a calculated one from the Open Quantum Materials Database"}, "ground_state": {"method": "r²SCAN", "program": "our DFT code", "energy_above_hull_meV_per_atom": 0, "magnetic_order": "none"}, "notes_on_the_results": {"notes": ["VASP then ran DD-RSH-CAM on three of the defect's structures and on the perfect cell, with the atoms held. Those are the states that were stable in r²SCAN or might become so, and the hybrid hasn't tested any other charge. The valence-band top is the perfect cell's highest level, moved by r²SCAN's step from its k-point to the true top, and the gap of 4.4 eV is DD-RSH-CAM's by our DFT code. These values leave out spin–orbit coupling, which narrows the ground state's gap by 0.53 eV. DD-RSH-CAM's share of exact exchange falls from 100% at short range to 22% at long range, which is the inverse of the crystal's electronic permittivity, and is half way between at 0.3 Å.", "As the Fermi level rises through the gap, the defect's charge goes from +1 to 0, then −1. (+1/0) lies 1.09 eV above the valence-band top and 3.34 eV below the conduction-band bottom. (0/−1) lies 1.26 eV above the valence-band top and 3.17 eV below the conduction-band bottom.", "Counting from the valence-band top, the study from r²SCAN's energies, in HSE06's gap of 3.6 eV, has (+1/0) at 0.78 eV; (0/−1) at 1.01 eV. That puts (+1/0) 2.81 eV and (0/−1) 2.58 eV below HSE06's conduction-band bottom.", "At a charge of −1, it has 6 O at 2.47 Å, where Bi had 6 O at 2.39 Å. At a charge of 0, with one unpaired electron, it has 6 O at 2.39 Å, where Bi had 6 O at 2.39 Å. At a charge of +1, it has 6 O at 2.31 Å, where Bi had 6 O at 2.39 Å.", "At a charge of +1, DD-RSH-CAM leaves a force of 0.7 eV/Å, net of any in the perfect cell, on an atom, so that state might gain up to some tenths of an eV by relaxing.", "The charge 0 is stable by only 0.08 eV, which is within this method's error, so it may not be stable at all. In our tests on nine oxides of Zn, Cd or main-group metals, DD-RSH-CAM's gap was always wider than the measured one, by 0.7 eV on average. So this gap may be too wide, and levels may lie nearer one edge or both than is given.", "The remaining notes are on the crystal's structure and ground state.", "Without spin–orbit coupling, a wide gap in r²SCAN of an oxide of Bi is typically within about 10% of the measured edge of absorption."]}, "run_times": {"this_property": ["Our DFT code, r²SCAN DFPT permittivity and Born charges with their ground state (9 atoms, 96 k-points, further k-points of its own for the field's response): 29 s on 4 vCPUs (AMD EPYC).", "Our DFT code, RPA@r²SCAN dielectric matrix at one q-point with its ground state (9 atoms, 2×2×2 k-mesh, 1,038 empty bands, 150 eV screening cutoff): 14 s on 16 vCPUs (AMD EPYC).", "Our DFT code, DD-RSH-CAM single point (9 atoms, 96 k-points): 28 s on 16 vCPUs (AMD EPYC).", "Our DFT code, DD-RSH-CAM's screened stand-in single point with band energies (9 atoms, 96 k-points, bands at 3 k-points): 50 s on 16 vCPUs (AMD EPYC).", "Our DFT code, r²SCAN single point (9 atoms, 96 k-points): 7 s on 4 vCPUs (AMD EPYC).", "Our DFT code, HSE06 single point with band energies (9 atoms, 96 k-points, bands at 3 k-points): 39 s on 16 vCPUs (AMD EPYC).", "Our DFT code, r²SCAN single point with band energies (9 atoms, 6×6×6 k-mesh, bands at 4 k-points): 10 s on 4 vCPUs (AMD EPYC).", "Our DFT code, r²SCAN DFPT Γ-point phonons, permittivity and Born charges with their ground state (9 atoms, 96 k-points, further k-points of its own for the field's response): 17 s on 16 vCPUs (AMD EPYC).", "pydefect, finite-size charge corrections, 11 runs: 2 to 3 s each on 4 vCPUs, summing to 30 s.", "Its runs, timed or not, include those on the perfect crystal, and the semilocal search for the defect's structures."]}}